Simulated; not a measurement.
{"material": "amorphous Si₂₆Ti₁₂Ba₆Te₅₆ oxide", "family": "optical oxide films and glasses", "design": {"base": "Te", "second": "Ba", "second_percent": 6, "third": "Si", "third_percent": 26, "fourth": "Ti", "fourth_percent": 12}, "nominal_atomic_percent": {"Ba": 2.04, "O": 65.99, "Si": 8.84, "Te": 19.05, "Ti": 4.08}, "method": "One cell of this glass, which learned potentials quenched from the melt and DFT then relaxed. One cell's values scatter about the glass's. Springs kept the hot anions from pairing. So fast a quench leaves more disorder than a real glass has, and the composition may really crystallise or unmix. VASP then calculated the cells in r²SCAN+rVV10 at one k-point, without spin. A cell counts as relaxed if no force is over 0.15 eV/Å. A learned potential proposes how the ions follow a strain or a field, and directions in which it slides are pinned. That can leave one cell's modulus a fifth too high. The moduli are Voigt's averages, an upper bound. Neighbours are counted within 1.32 times the cation's usual distance to its three nearest anions, and their means are over the cations. The mean bond length averages each kind of bond's median. The formation energy is from the elements' crystals and molecules, whose runs had their own cutoff and k-meshes, with no correction. The electrons' responses are plain r²SCAN's. The spectrum is of independent electrons on a finer mesh, with the empty bands raised by HSE06's shift. Tauc's line is fitted where α is 30,000 to 200,000 per cm, and no gap is given where it ends well below the cells' lowest transitions. The index is at 633 nm, from ε∞ in a finite field, with that spectrum's dispersion.", "check_against_measurements": {"summary": "Against measurements on dense films and bulk glasses of oxides and oxynitrides, this method's mean error, and its root-mean-square error in a change, were: density 1% low and 5% (45 cases); Young's modulus 18% low and 21% (29 cases); index 1% high and 3% (34 cases); dielectric constant κ 3% low and 37% (76 cases); Tauc gap 13% low and 23% (31 cases, and 1 with no value). Over amorphous materials of all sorts, they were 1% high and 2% for 50 bond lengths, and 1% high and 13% for 53 coordination numbers. No formation energy or thermal conductivity was compared.", "properties": {"density": {"bar": "met", "least_change_taken_as_resolved": "12%"}, "Young's modulus": {"bar": "missed, with an error in a change of 21% (23% among films), against a bar of 11% and 64% for predicting no change", "least_change_taken_as_resolved": "26%"}, "refractive index": {"bar": "missed, with an error in a change of 4.1% among films, against a bar of 3.5% and 19% for predicting no change", "least_change_taken_as_resolved": "7%"}, "dielectric constant κ": {"bar": "missed, with an error in a change of 37% (45% among films), against a bar of 15% and 90% for predicting no change", "least_change_taken_as_resolved": "57%"}, "Tauc gap": {"bar": "missed, with an error in a change of 23%, against a bar of 9% and 39% for predicting no change", "least_change_taken_as_resolved": "26%"}, "mean bond length": {"bar": "missed, with an error in a change of 2.7% among films, against a bar of 2% and 22% for predicting no change", "least_change_taken_as_resolved": "4%"}, "mean coordination number": {"bar": "missed, with an error in a change of 13% (15% among films), against a bar of 10% and 69% for predicting no change", "least_change_taken_as_resolved": "17%"}}}, "atoms_in_the_cell": {"Ba": 2, "O": 66, "Si": 9, "Te": 19, "Ti": 4}, "density_g_per_cm3": 4.713, "youngs_modulus_gpa": 56.026, "mean_coordination": 4.5, "mean_bond_length_angstrom": 1.977, "formation_energy_ev_per_atom": -1.943, "static_dielectric_constant": 18.048, "refractive_index": 2.001, "tauc_gap_ev": 3.412, "bulk_modulus_gpa": 38.071, "shear_modulus_gpa": 22.326, "electronic_dielectric_constant": 3.821, "hse06_gap_between_levels_at_gamma_ev": 3.583, "failures": [], "structure_from_the_learned_potential": {"cubic_cell_side_angstrom": 11.29, "positions_angstrom": {"Ba": [[6.512, 8.871, 10.767], [8.331, 1.63, 9.295]], "O": [[0.063, 9.589, 4.286], [0.089, 4.47, 0.966], [11.089, 5.612, 9.534], [9.049, 10.863, 4.699], [4.438, 5.491, 4.432], [9.093, 0.626, 0.332], [8.267, 4.891, 2.741], [11.224, 8.723, 9.873], [4.617, 8.093, 8.58], [9.681, 8.814, 6.471], [9.869, 3.502, 8.269], [0.527, 10.25, 7.119], [3.687, 7.067, 6.431], [2.605, 4.342, 2.951], [6.951, 4.043, 9.256], [9.73, 6.444, 1.286], [6.409, 5.109, 0.351], [10.415, 0.238, 2.678], [5.137, 0.673, 3.302], [7.03, 9.561, 4.961], [6.902, 0.764, 7.055], [8.221, 6.026, 6.954], [10.792, 6.909, 3.765], [9.65, 4.417, 4.911], [4.501, 10.876, 0.973], [1.351, 1.538, 7.027], [2.389, 9.384, 5.499], [1.092, 3.348, 9.253], [5.178, 5.534, 7.901], [4.251, 7.969, 4.006], [9.526, 2.619, 2.01], [3.533, 3.157, 5.195], [6.213, 9.125, 2.373], [8.825, 10.178, 9.442], [11.183, 0.837, 8.761], [8.737, 8.513, 3.183], [0.646, 1.484, 11.152], [1.78, 8.304, 8.007], [3.146, 2.298, 0.929], [9.623, 0.494, 7.025], [1.493, 6.568, 1.949], [1.938, 10.584, 9.636], [1.947, 6.515, 4.637], [0.119, 0.686, 5.24], [4.461, 3.911, 9.97], [4.634, 6.523, 10.427], [8.75, 4.179, 11.102], [6.033, 2.006, 0.829], [5.111, 3.431, 3.033], [4.811, 6.932, 1.541], [3.618, 0.539, 5.939], [7.772, 0.511, 2.555], [5.086, 9.452, 6.454], [9.111, 9.036, 0.605], [0.892, 3.188, 4.93], [7.202, 8.32, 8.122], [6.111, 0.076, 10.118], [1.952, 11.196, 1.565], [0.335, 4.699, 7.044], [7.892, 6.457, 9.888], [2.526, 1.149, 3.588], [2.363, 5.373, 10.815], [7.448, 2.672, 3.956], [7.335, 3.454, 6.388], [5.128, 2.771, 7.82], [2.489, 8.085, 10.331]], "Si": [[3.883, 4.039, 3.87], [7.509, 4.992, 10.459], [11.286, 0.505, 7.059], [3.515, 6.775, 4.878], [9.19, 1.049, 1.864], [10.613, 11.032, 4.212], [11.227, 4.288, 8.646], [1.461, 9.067, 9.441], [5.429, 4.144, 8.66]], "Te": [[5.972, 2.105, 6.201], [5.803, 7.375, 3.015], [10.126, 10.211, 10.771], [1.483, 1.82, 1.581], [3.534, 10.92, 2.723], [3.214, 6.767, 9.094], [5.593, 7.525, 7.003], [3.414, 10.219, 6.921], [10.295, 8.004, 2.211], [8.805, 7.18, 8.225], [10.642, 3.303, 6.146], [0.548, 8.684, 6.011], [4.785, 1.038, 10.981], [0.679, 6.101, 0.06], [8.393, 10.28, 6.541], [1.57, 1.447, 9.447], [4.435, 5.042, 0.336], [7.736, 4.474, 4.596], [0.899, 5.472, 3.372]], "Ti": [[9.478, 4.409, 1.456], [2.212, 1.871, 5.297], [7.647, 9.968, 3.401], [6.212, 1.957, 2.669]]}}, "structure_relaxed_by_dft": {"cubic_cell_side_angstrom": 11.395, "positions_angstrom": {"Ba": [[6.65, 9.003, 10.803], [8.487, 1.645, 9.409]], "O": [[0.075, 9.681, 4.344], [0.075, 4.495, 0.939], [11.296, 5.616, 9.613], [9.099, 10.872, 4.731], [4.486, 5.508, 4.562], [9.182, 0.587, 0.363], [8.369, 4.876, 2.8], [11.272, 8.788, 9.932], [4.644, 8.176, 8.678], [9.657, 8.89, 6.609], [10.0, 3.528, 8.363], [0.475, 10.335, 7.135], [3.738, 7.147, 6.497], [2.658, 4.408, 3.031], [7.035, 4.083, 9.371], [9.806, 6.457, 1.365], [6.483, 5.226, 0.332], [10.455, 0.219, 2.726], [5.125, 0.729, 3.307], [6.96, 9.675, 4.823], [6.913, 0.843, 7.323], [8.323, 6.074, 7.016], [10.922, 6.949, 3.797], [9.746, 4.41, 4.984], [4.514, 11.086, 1.0], [1.355, 1.478, 7.038], [2.429, 9.47, 5.571], [1.157, 3.325, 9.253], [5.328, 5.7, 8.049], [4.412, 8.013, 4.071], [9.6, 2.618, 2.006], [3.564, 3.145, 5.241], [6.312, 9.102, 2.258], [8.906, 10.278, 9.567], [11.257, 0.865, 8.771], [8.817, 8.538, 3.216], [0.654, 1.516, 11.176], [1.688, 8.39, 7.989], [3.144, 2.372, 0.911], [9.658, 0.415, 7.093], [1.485, 6.584, 1.942], [1.848, 10.667, 9.632], [2.038, 6.675, 4.613], [0.002, 0.686, 5.288], [4.533, 4.091, 10.05], [4.635, 6.674, 10.626], [8.82, 4.228, 11.238], [6.067, 2.091, 0.896], [5.183, 3.486, 3.116], [4.823, 6.838, 1.689], [3.646, 0.503, 5.952], [7.815, 0.52, 2.586], [5.126, 9.553, 6.553], [9.198, 9.084, 0.593], [0.885, 3.162, 4.993], [7.275, 8.356, 8.215], [6.212, 0.138, 10.323], [1.97, 11.385, 1.534], [0.342, 4.71, 7.084], [8.005, 6.506, 9.96], [2.504, 1.17, 3.613], [2.382, 5.498, 10.924], [7.527, 2.675, 4.012], [7.494, 3.423, 6.45], [5.175, 2.951, 7.847], [2.456, 8.199, 10.336]], "Si": [[3.935, 4.078, 3.947], [7.606, 5.058, 10.557], [11.347, 0.488, 7.064], [3.615, 6.844, 4.933], [9.246, 1.039, 1.893], [10.67, 11.084, 4.25], [11.378, 4.295, 8.704], [1.384, 9.139, 9.439], [5.525, 4.264, 8.751]], "Te": [[6.083, 2.139, 6.345], [5.92, 7.419, 3.034], [10.207, 10.259, 10.887], [1.473, 1.881, 1.496], [3.518, 11.096, 2.728], [3.271, 6.832, 9.27], [5.621, 7.605, 7.109], [3.471, 10.337, 6.975], [10.369, 8.024, 2.268], [8.886, 7.244, 8.269], [10.751, 3.316, 6.209], [0.652, 8.764, 6.091], [4.875, 1.11, 11.127], [0.662, 6.12, 0.059], [8.464, 10.355, 6.574], [1.557, 1.412, 9.457], [4.531, 5.126, 0.37], [7.841, 4.459, 4.642], [0.971, 5.567, 3.431]], "Ti": [[9.569, 4.426, 1.487], [2.238, 1.884, 5.335], [7.701, 10.031, 3.349], [6.25, 1.997, 2.737]]}}, "run_times": ["melt and quench on the learned potential PET-MAD-S 1.6 (with VASP's single points, to correct its pressure), 6 runs (97 to 100 atoms): 4,916 to 11,024 s each on 4 vCPUs (AMD EPYC, Intel Xeon).", "r²SCAN+rVV10 relaxation in VASP, 6 runs (97 to 100 atoms): 637 to 5,976 s each on 16 vCPUs (AMD EPYC).", "r²SCAN response to a field in VASP, 4 runs (100 atoms): 1,182 to 2,744 s each on 16 vCPUs (AMD EPYC, Intel Xeon).", "r²SCAN+rVV10 force constants in VASP, 4 runs (100 atoms): 465 to 1,491 s each on 16 vCPUs (AMD EPYC, Intel Xeon).", "r²SCAN+rVV10 elastic constants in VASP, 6 runs (97 to 100 atoms): 882 to 1,397 s each on 16 vCPUs (AMD EPYC, Intel Xeon).", "HSE06 levels in VASP, 4 runs (100 atoms): 188 to 438 s each on 16 vCPUs (AMD EPYC, Intel Xeon).", "r²SCAN optical spectrum in VASP, 4 runs (100 atoms): 722 to 841 s each on 16 vCPUs (AMD EPYC, Intel Xeon)."]}